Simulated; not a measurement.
{"formula": "C36H26Cl2N2O8", "space_group": "P-1", "property": "relaxed structure and formation energy", "method": {"name": "r²SCAN+rVV10", "program": "dft", "known_error": "On molecular and organic crystals with hydrogen in our tests, none with a Hubbard U, it put 14 formation energies 0.1 eV per atom below their measured enthalpies, and made volumes 5% too small, on average. Its competing phases and elements may have used any of our builds. Put on one zero, their energies agreed within 0.13 meV per atom in nine of ten, but about one magnetic run in fifty ended in another state."}, "notes": ["The hull is built from a list of measured and predicted phases of these elements, in the same method. Most of those were relaxed by a learned potential and then loosely by DFT, which in a few left the potential's cell as it was.", "The formation energy leaves out zero-point energy, which matters with so much hydrogen, and in our tests those of compounds rich in N–H bonds lay 0.06 to 0.19 eV per atom below their measured enthalpies.", "The cohesive energy is relative to free atoms, and not to free molecules.", "An organic compound can lie far above the hull and still keep, since its bonds change only over high barriers.", "The groups are judged by their atoms' distances, and leave out bonds to metals.", "A label such as C1 counts that element's sites, in the structure's order.", "The formation energy is relative to graphite, H₂ molecules, O₂ molecules, N₂ molecules and Cl₂ molecules.", "Our list of phases has no other structure of this formula, so none was compared.", "In a crystal of molecules, the gap in r²SCAN+rVV10 was typically 35 to 45% narrower than by G₀W₀ in our tests."], "structure": {"cell": {"a": 7.108, "b": 9.794, "c": 11.743, "alpha": 66.33, "beta": 75.32, "gamma": 81.49}, "sites": [["C", "2i", -0.0006, 0.3497, 0.0401], ["C", "2i", 0.032, 0.7868, 0.3674], ["C", "2i", 0.0541, 0.8561, 0.2348], ["C", "2i", 0.0942, 0.1374, 0.5562], ["C", "2i", 0.1152, 0.5825, 0.8799], ["C", "2i", 0.1149, 0.4258, 0.9216], ["C", "2i", 0.1319, 0.6486, 0.418], ["C", "2i", 0.1484, 0.1872, 0.4281], ["C", "2i", 0.1672, 0.7891, 0.1547], ["C", "2i", 0.2307, 0.6908, 0.7581], ["C", "2i", 0.227, 0.3276, 0.8523], ["C", "2i", 0.2457, 0.5804, 0.3393], ["C", "2i", 0.2597, 0.6507, 0.2083], ["C", "2i", 0.2784, 0.102, 0.3613], ["C", "2i", 0.3224, 0.1596, 0.2277], ["C", "2i", 0.3632, 0.9607, 0.4242], ["C", "2i", 0.4424, 0.0786, 0.1632], ["C", "2i", 0.4823, 0.8849, 0.3548], ["H", "2i", -0.0013, 0.2298, 0.0726], ["H", "2i", 0.0212, 0.0364, 0.805], ["H", "2i", 0.0949, 0.2959, 0.3687], ["H", "2i", 0.1219, 0.5939, 0.5197], ["H", "2i", 0.1509, 0.028, 0.6118], ["H", "2i", 0.1801, 0.842, 0.0526], ["H", "2i", 0.2626, 0.268, 0.1742], ["H", "2i", 0.2952, 0.5301, 0.6915], ["H", "2i", 0.3238, 0.4742, 0.3777], ["H", "2i", 0.3357, 0.9079, 0.5269], ["H", "2i", 0.3887, 0.1159, 0.8257], ["H", "2i", 0.4757, 0.1173, 0.0605], ["H", "2i", 0.4507, 0.2249, 0.6029], ["O", "2i", 0.2406, 0.8194, 0.7473], ["O", "2i", 0.2567, 0.1928, 0.9185], ["O", "2i", 0.2819, 0.3825, 0.732], ["O", "2i", 0.3148, 0.6464, 0.6654], ["N", "2i", 0.4803, 0.0556, 0.7731], ["Cl", "2i", 0.3956, 0.562, 0.1101]], "relaxed_in": "r²SCAN+rVV10", "before_relaxation": {"source": "a measured one from the Crystallography Open Database", "space_group": "P-1", "cell": {"a": 7.412, "b": 9.874, "c": 12.082, "alpha": 66.39, "beta": 73.94, "gamma": 79.39}, "sites": [["C", "2i", 0.003, 0.3511, 0.0393], ["C", "2i", 0.0291, 0.7927, 0.3606], ["C", "2i", 0.0488, 0.8586, 0.2341], ["C", "2i", 0.0968, 0.1313, 0.5614], ["C", "2i", 0.1132, 0.5796, 0.8839], ["C", "2i", 0.117, 0.4239, 0.9241], ["C", "2i", 0.1282, 0.6565, 0.4082], ["C", "2i", 0.1455, 0.1792, 0.4395], ["C", "2i", 0.1612, 0.7902, 0.1565], ["C", "2i", 0.2256, 0.686, 0.7636], ["C", "2i", 0.2309, 0.3254, 0.856], ["C", "2i", 0.2411, 0.5867, 0.3312], ["C", "2i", 0.2543, 0.6537, 0.2057], ["C", "2i", 0.2754, 0.0946, 0.3685], ["C", "2i", 0.3133, 0.155, 0.2398], ["C", "2i", 0.3641, 0.9552, 0.4229], ["C", "2i", 0.4311, 0.0799, 0.1712], ["C", "2i", 0.4804, 0.8838, 0.3513], ["H", "2i", 0.005, 0.2485, 0.0667], ["H", "2i", 0.0147, 0.0493, 0.7995], ["H", "2i", 0.0947, 0.2725, 0.3951], ["H", "2i", 0.1185, 0.6115, 0.4934], ["H", "2i", 0.1489, 0.0374, 0.6033], ["H", "2i", 0.174, 0.8361, 0.0711], ["H", "2i", 0.2573, 0.2481, 0.2], ["H", "2i", 0.2879, 0.5223, 0.6967], ["H", "2i", 0.3073, 0.4957, 0.364], ["H", "2i", 0.3436, 0.9108, 0.5088], ["H", "2i", 0.406, 0.1019, 0.819], ["H", "2i", 0.4546, 0.1217, 0.0851], ["H", "2i", 0.4619, 0.2095, 0.6114], ["O", "2i", 0.2414, 0.8096, 0.7563], ["O", "2i", 0.2637, 0.1918, 0.9195], ["O", "2i", 0.2842, 0.3783, 0.7393], ["O", "2i", 0.3002, 0.6415, 0.6715], ["N", "2i", 0.4872, 0.0536, 0.7726], ["Cl", "2i", 0.3913, 0.5651, 0.1082]]}}, "values": {"formation_energy_eV_per_atom": -0.233, "energy_above_hull_meV_per_atom": 237, "cohesive_energy_eV_per_atom": 5.28, "band_gap_eV": 2.2, "gap_is_direct": false, "least_direct_gap_eV": 2.26, "density_g_per_cm3": 1.57, "volume_Å3_per_atom": 9.77, "magnetic_order": "none", "covalent_groups_of_non_metals_per_formula_unit": {"C10H4O8": 1, "C13H11ClN": 2}, "dimensions_of_bonding": 0, "is_polar": false, "nearest_neighbours_Å": {"H–N": 1.06, "C–H": 1.08, "H–O": 1.08, "C–O": 1.23, "C–C": 1.35, "C–Cl": 1.74}, "neighbours": {"C1, C3, C4, C7, C8, C9, C12, C15 and C16": "1 H at 1.08 to 1.09 Å and 2 C at 1.35 to 1.45 Å (C–C–C 119 to 128°)", "C2, C5, C6 and C14": "3 C at 1.39 to 1.52 Å", "C10 and C11": "2 O at 1.23 to 1.31 Å (121 to 123° apart) and 1 C at 1.51 to 1.52 Å", "C13": "2 C at 1.39 Å (122° apart) and 1 Cl at 1.74 Å", "C17 and C18": "1 H at 1.08 Å, 1 N at 1.34 Å and 1 C at 1.37 Å (N–C–C 120 to 121°)", "H1, H2, H3, H4, H5, H6, H7, H9, H10, H12 and H13": "1 C at 1.08 to 1.09 Å", "H8": "2 O at 1.08 and 1.34 Å (174° apart)", "H11": "1 N at 1.06 Å, facing 1 O at 1.60 Å (N–H···O 174°)", "O1 and O2": "1 C at 1.23 to 1.25 Å", "O3": "1 C at 1.27 Å and 1 H at 1.34 Å", "O4": "1 H at 1.08 Å and 1 C at 1.31 Å", "N": "1 H at 1.06 Å and 2 C at 1.34 Å (C–N–C 121°)", "Cl": "1 C at 1.74 Å"}, "lowest_mixture_of_other_formulas": [{"formula": "C", "share_of_atoms": 0.48}, {"formula": "H2O", "space_group": "R-3", "share_of_atoms": 0.324, "formation_energy_eV_per_atom": -1.067, "structure_is_from": "the Materials Project"}, {"formula": "NH4Cl", "space_group": "P-43m", "share_of_atoms": 0.162, "formation_energy_eV_per_atom": -0.706, "structure_is_from": "the Materials Project"}, {"formula": "CH4", "space_group": "I-43m", "share_of_atoms": 0.034, "formation_energy_eV_per_atom": -0.258, "structure_is_from": "the Materials Project"}], "energy_above_that_mixture_meV_per_atom": 237}, "measured": ["Measured at an unlisted temperature: a = 7.412 Å, b = 9.874 Å, c = 12.082 Å, α = 66.39°, β = 73.94° and γ = 79.39° (New Journal of Chemistry, 2010; COD 7053386). The relaxed volume is 6.8% smaller. In the measured cell, the relaxed fractional coordinates put every atom but H within 0.14 Å of its measured place, and every H within 0.32 Å. A measured place of H is often rough, above all where it was found with X-rays, which hardly see H and put it too near the atom that it is bonded to."], "notes_on_the_results": {"notes": ["DFT reaches this structure both by itself and after a learned potential has taken the relaxation's first steps. No distortion of lower symmetry was looked for, except any that an order of spins or orbitals brings, so the crystal may be unstable against one.", "Its volume ends 7% smaller than in the measured structure from which it began. The calculation leaves out thermal and zero-point expansion.", "The strongest bonds, judged by their lengths, form separate C₁₃H₁₁NCl and C₁₀H₄O₈ groups, and the shortest contact between those is H–O at 1.60 Å. Between atoms other than H it is O–N at 2.66 Å.", "No moments survive from a start with parallel spins.", "The band gap is indirect, from the zone-boundary point k = (0.5, 0, 0.5) to the zone-boundary point k = (0.5, 0.5, 0.5). The least direct gap lies at a point near k = (0.48, 0.16, 0.49). Here k is in the reciprocal axes of the conventional cell."]}, "run_times": {"relaxation_and_ground_state": ["The learned potential PET-MAD, first guess at the structure, which DFT may not use (74 atoms): 85 s on 4 vCPUs (AMD EPYC).", "r²SCAN+rVV10 single point, 2 runs (74 atoms, 12 k-points, spin-polarised): 14 to 34 s each on 16 vCPUs (Intel Xeon).", "r²SCAN+rVV10 relaxation, 4 runs (74 atoms): from 37 s (18 k-points, 2 steps) to 76 s (12 k-points, 15 steps) on 16 vCPUs (Intel Xeon), summing to 3.4 min.", "r²SCAN+rVV10 single point with band energies, 3 runs (74 atoms, 18 k-points): from 41 s (bands at 66 k-points) to 59 s (bands at 68 k-points) on 16 vCPUs (Intel Xeon), summing to 2.4 min.", "Together these used 1.8 vCPU-hours."]}}